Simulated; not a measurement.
{"material": "amorphous SiO₂/largely crystalline HfO₂ with an oxide layer of 75% V and 25% Dy", "family": "dipole layers between amorphous silica and largely crystalline hafnia", "design": {"dopant": "V", "codopant": "Dy", "share": 25}, "added_cations_1e14_per_cm2": {"Dy": 1.81, "V": 5.44}, "method": "Learned potentials made this structure. NEP89 quenched the two films, and PET-MAD relaxed them, and then, with every mass set to 25 u, melted the middle of the stack at 5000 K, held it at 3200 K for 4.5 ps, cooled it to 1400 K in 9 ps and then to 100 K, and relaxed it. r²SCAN in our DFT code at 500 eV (PAW, Γ point, dipole correction) then relaxed it for up to 12 steps, towards 0.12 eV/Å. Atoms tagged 0 stayed where the potentials put them, and those tagged 2 moved as one body. The undoped stacks' and crystalline oxides' values were calculated beforehand in our DFT code, with the same PAW files. A threshold shift is the vacuum step of a blank, which is the same stack with a layer of HfO₂, less this stack's. The learned potential is poor for open 4f shells, so it melted Y in place of Dy, and only the DFT relaxation tells the two apart. There Dy is trivalent, with its 4f electrons held in the core, so their levels are left out of the gap.", "check_against_measurements": "This method missed its check: for six elements, differences between mean shifts were 0.32 V off, where 0.25 was allowed and predicting no change gives 0.44. That supports a large change's direction, and not its size. The other quantities are unchecked. Measured with Dy alone, in other stacks: about −0.25 V from a 1 nm cap, of which an unknown share reached the interface (Van Elshocht et al., Journal of Vacuum Science and Technology B 27, 209, 2009). No measured shift was compared for V.", "limits": "There is no silicon channel, gate metal or fixed charge, and the layer was put at the interface by hand. The potentials have no explicit long-range electrostatics. PET-MAD's energies favour large dipoles more than r²SCAN's do, so it probably exaggerates differences between layers. The slab's free faces can set its gap. The melt's height is fixed by an assumed volume for each oxide, which the added thickness mostly repeats.", "note": "This is one small glass. Its step scatters from glass to glass by 0.6 to 1.2 V, depending on the layer, so only the mean of many is a prediction. A state's shares are as our DFT code divides it among the atoms, and another division would give other shares.", "caution": "Some of these results are doubtful; see the notes after them.", "zero_of_the_shifts": "The blank only adds HfO₂ to HfO₂, which should shift nothing, yet its vacuum step lies 0.26 ± 0.05 V from that of the stack with no layer, for an unknown cause. So the zero of these shifts is unsure by about that much, and those from the blank were mostly more negative than the measured ones. This layer's mean shift is negative from the blank and positive from the stack with no layer, so the calculation doesn't show which way it moves a threshold.", "threshold_shift_of_all_cells_V": {"mean": -0.246, "standard_error": 0.07, "cells": 124, "mean_from_the_stack_with_no_layer": 0.017}, "r2SCAN": {"vacuum_step_hafnia_less_silica_eV": -0.608, "slab_gap_eV": 1.302, "highest_filled_state_shares": {"O": 0.94, "Si": 0.01, "Hf": 0.03, "Dy": 0.01, "V": 0.01}, "lowest_empty_state_shares": {"O": 0.22, "Si": 0.03, "Hf": 0.0, "Dy": 0.0, "V": 0.75}, "threshold_shift_V": -0.82, "largest_force_left_eV_per_angstrom": 0.069, "dopants": {"Dy": {"effective_coordination_number": 5.72, "oxygen_bond_angstrom": 2.303, "share_of_its_oxygens_on_Si": 0.08, "share_of_its_oxygens_on_Hf": 0.75}, "V": {"effective_coordination_number": 3.87, "oxygen_bond_angstrom": 1.734, "share_of_its_oxygens_on_Si": 0.29, "share_of_its_oxygens_on_Hf": 0.54}}, "Si_O_Si_bridges": 43, "oxygens_on_one_Si": 10, "O_O_bonds": 0}, "structure_from_the_learned_potentials": {"cell_angstrom": [10.5, 10.5, 30.0], "elements": "O Si Si Si O O O Si O O O Si Si O Si O Si Si Si O Si O O Si O O O Si Si O O O O O Si O O Si O O Si O O O O Si O O Si O O O O Si O Si O O O Si Si O O Si O O O O O O O O O O O O O O O Hf O O O Hf O O O Hf O O Hf O Hf O O O O Hf O O O Hf O O Hf O O Hf Hf Hf O O O Hf O Hf O O O O O Hf Hf Hf Hf O O O Hf Hf O O Hf O O O Hf Hf Hf O Hf O O O O O Dy Dy O O O V O O V O O V O V O V O O O O O O V O", "tags": "00111100000110111001000110100110001110100111110011010100111110001101111012212111111212121221211121122221122121122121221212122111122212221121222111111111111111111111111111", "positions_angstrom": [[3.377, 3.662, 5.929], [4.443, 4.417, 6.913], [7.198, 6.666, 9.061], [4.428, 3.512, 16.237], [2.896, 3.564, 15.812], [4.24, 5.253, 10.775], [4.053, 10.207, 8.377], [3.452, 9.07, 7.375], [10.32, 10.194, 5.742], [0.429, 7.787, 7.026], [9.6, 4.135, 7.24], [6.367, 10.447, 11.866], [4.025, 10.114, 10.007], [0.727, 4.237, 5.285], [6.272, 7.923, 13.476], [3.073, 0.72, 10.646], [2.108, 8.048, 11.104], [1.226, 7.245, 8.374], [0.24, 4.218, 8.359], [5.344, 6.832, 12.659], [5.361, 7.169, 6.857], [0.87, 9.965, 8.197], [9.397, 2.346, 5.252], [8.697, 9.048, 10.422], [0.657, 1.39, 10.042], [4.699, 8.564, 6.47], [7.797, 3.311, 10.724], [9.644, 3.925, 5.653], [10.428, 0.563, 8.872], [7.788, 9.86, 11.448], [9.222, 10.231, 9.483], [4.219, 6.012, 6.79], [7.773, 5.666, 7.885], [6.551, 6.678, 5.865], [1.969, 1.841, 10.883], [5.187, 2.796, 10.427], [10.132, 3.911, 9.807], [0.819, 9.331, 6.697], [4.693, 4.231, 17.655], [2.749, 7.837, 8.212], [1.814, 3.294, 6.132], [8.189, 7.887, 9.411], [1.702, 1.975, 12.469], [5.712, 10.067, 17.016], [7.773, 7.446, 13.01], [5.592, 5.643, 11.602], [6.019, 4.172, 6.52], [0.948, 5.666, 8.47], [6.407, 2.931, 11.488], [6.484, 1.52, 12.283], [9.992, 1.498, 7.619], [9.65, 8.224, 11.434], [1.41, 1.772, 5.721], [4.009, 3.835, 10.016], [2.364, 9.515, 6.246], [7.235, 5.285, 6.375], [5.808, 9.408, 12.966], [2.543, 3.269, 10.382], [1.047, 7.739, 9.928], [9.185, 4.044, 11.112], [9.172, 7.02, 12.381], [4.112, 3.984, 8.437], [5.928, 7.349, 8.385], [10.37, 1.303, 6.038], [6.716, 5.997, 10.453], [9.738, 3.177, 12.356], [1.483, 3.366, 7.73], [5.4, 4.323, 15.138], [5.514, 10.346, 10.499], [9.194, 5.604, 11.602], [6.077, 4.273, 12.354], [8.346, 4.826, 5.259], [1.505, 8.976, 12.375], [3.374, 5.271, 22.931], [10.373, 0.02, 22.928], [0.503, 6.722, 18.963], [6.873, 7.798, 22.741], [3.404, 1.261, 19.065], [5.051, 6.586, 21.076], [3.331, 7.976, 20.628], [4.454, 7.321, 17.04], [9.092, 8.976, 19.877], [9.424, 4.414, 16.678], [10.374, 3.797, 24.317], [0.202, 2.528, 17.451], [8.622, 2.503, 24.688], [8.631, 3.08, 19.173], [1.624, 1.134, 23.21], [3.027, 4.38, 20.175], [5.123, 7.756, 24.696], [3.374, 3.796, 24.313], [7.177, 5.919, 16.612], [5.126, 1.133, 23.21], [1.651, 6.564, 21.176], [1.537, 9.12, 20.673], [5.09, 9.082, 20.718], [3.372, 2.545, 22.727], [9.283, 9.77, 18.064], [5.193, 1.272, 21.06], [1.628, 4.944, 24.747], [3.374, 0.018, 22.925], [8.624, 6.389, 23.228], [1.623, 2.503, 24.681], [8.6, 8.32, 16.877], [6.865, 2.383, 20.396], [8.624, 10.2, 24.744], [10.375, 5.273, 22.935], [6.285, 7.879, 17.067], [10.373, 9.053, 24.323], [1.018, 4.128, 16.119], [6.366, 1.433, 18.785], [5.124, 2.502, 24.683], [10.366, 2.548, 22.729], [4.797, 5.384, 19.235], [5.124, 4.942, 24.746], [10.35, 7.669, 20.641], [10.365, 7.8, 22.742], [8.621, 7.757, 24.703], [0.235, 2.423, 14.891], [6.872, 2.546, 22.728], [10.244, 7.081, 13.66], [8.623, 1.136, 23.213], [6.822, 7.773, 20.48], [5.126, 6.385, 23.224], [6.875, 3.795, 24.316], [6.424, 6.564, 18.934], [3.126, 6.606, 19.133], [1.681, 1.574, 20.986], [5.129, 10.355, 19.097], [3.374, 9.052, 24.32], [6.876, 5.272, 22.933], [1.625, 10.198, 24.741], [10.246, 2.321, 20.534], [5.123, 10.198, 24.742], [1.621, 7.757, 24.695], [8.626, 4.944, 24.748], [1.748, 0.01, 19.25], [3.582, 2.557, 20.614], [6.874, 9.051, 24.322], [1.693, 4.629, 18.007], [1.624, 6.386, 23.225], [6.875, 0.018, 22.928], [3.372, 7.796, 22.739], [8.582, 6.714, 21.101], [1.163, 4.529, 13.894], [2.348, 7.99, 14.786], [9.25, 6.547, 15.79], [2.325, 7.594, 17.222], [2.297, 6.743, 12.13], [5.458, 3.79, 20.353], [8.55, 1.464, 21.16], [6.522, 1.069, 16.449], [0.364, 4.237, 20.274], [8.469, 0.989, 17.242], [7.056, 4.537, 15.625], [8.097, 4.948, 14.412], [6.313, 7.916, 15.049], [1.501, 7.596, 13.464], [7.402, 2.988, 16.449], [9.057, 2.808, 17.476], [3.481, 8.689, 10.593], [1.485, 5.284, 19.524], [6.997, 0.652, 15.011], [10.382, 0.782, 19.282], [3.343, 9.207, 18.803], [0.79, 9.427, 17.747], [4.998, 1.993, 16.234], [0.876, 6.17, 16.11], [0.621, 3.032, 13.413], [6.773, 9.058, 18.874]]}, "structure_after_r2SCAN": {"cell_angstrom": [10.5, 10.5, 30.0], "elements": "O Si Si Si O O O Si O O O Si Si O Si O Si Si Si O Si O O Si O O O Si Si O O O O O Si O O Si O O Si O O O O Si O O Si O O O O Si O Si O O O Si Si O O Si O O O O O O O O O O O O O O O Hf O O O Hf O O O Hf O O Hf O Hf O O O O Hf O O O Hf O O Hf O O Hf Hf Hf O O O Hf O Hf O O O O O Hf Hf Hf Hf O O O Hf Hf O O Hf O O O Hf Hf Hf O Hf O O O O O Dy Dy O O O V O O V O O V O V O V O O O O O O V O", "tags": "00111100000110111001000110100110001110100111110011010100111110001101111012212111111212121221211121122221122121122121221212122111122212221121222111111111111111111111111111", "positions_angstrom": [[3.377, 3.662, 5.929], [4.443, 4.417, 6.913], [7.195, 6.657, 9.064], [4.396, 2.999, 16.268], [2.86, 3.064, 15.831], [4.251, 5.206, 10.768], [4.053, 10.207, 8.377], [3.452, 9.07, 7.375], [10.32, 10.194, 5.742], [0.429, 7.787, 7.026], [9.6, 4.135, 7.24], [6.375, 10.346, 11.917], [4.034, 10.062, 10.014], [0.727, 4.237, 5.285], [6.251, 7.789, 13.54], [3.106, 0.691, 10.63], [2.069, 8.02, 11.119], [1.226, 7.245, 8.374], [0.24, 4.218, 8.359], [5.325, 6.762, 12.643], [5.361, 7.169, 6.857], [0.87, 9.965, 8.197], [9.397, 2.346, 5.252], [8.723, 8.99, 10.462], [0.684, 1.391, 10.018], [4.699, 8.564, 6.47], [7.782, 3.206, 10.707], [9.644, 3.925, 5.653], [10.428, 0.563, 8.872], [7.812, 9.797, 11.492], [9.279, 10.191, 9.553], [4.219, 6.012, 6.79], [7.773, 5.666, 7.885], [6.551, 6.678, 5.865], [1.992, 1.796, 10.878], [5.179, 2.738, 10.418], [10.112, 3.888, 9.792], [0.819, 9.331, 6.697], [4.653, 3.747, 17.674], [2.749, 7.837, 8.212], [1.814, 3.294, 6.132], [8.196, 7.87, 9.413], [1.712, 1.839, 12.463], [5.697, 9.571, 17.148], [7.756, 7.282, 13.102], [5.601, 5.582, 11.592], [6.019, 4.172, 6.52], [0.948, 5.666, 8.47], [6.395, 2.849, 11.488], [6.453, 1.437, 12.294], [9.992, 1.498, 7.619], [9.612, 8.089, 11.48], [1.41, 1.772, 5.721], [4.013, 3.794, 10.013], [2.364, 9.515, 6.246], [7.235, 5.285, 6.375], [5.853, 9.297, 13.026], [2.55, 3.236, 10.401], [1.016, 7.764, 9.918], [9.172, 3.931, 11.108], [9.135, 6.883, 12.427], [4.112, 3.984, 8.437], [5.928, 7.349, 8.385], [10.37, 1.303, 6.038], [6.723, 5.967, 10.448], [9.741, 3.006, 12.299], [1.483, 3.366, 7.73], [5.405, 3.774, 15.167], [5.522, 10.218, 10.545], [9.151, 5.467, 11.654], [6.089, 4.209, 12.336], [8.346, 4.826, 5.259], [1.474, 8.912, 12.42], [3.331, 4.671, 23.029], [10.33, -0.58, 23.026], [0.474, 6.165, 19.05], [6.83, 7.199, 22.839], [3.382, 0.712, 19.174], [4.999, 5.974, 21.168], [3.288, 7.396, 20.732], [4.395, 6.886, 17.061], [9.158, 8.445, 19.874], [9.377, 3.967, 16.772], [10.331, 3.197, 24.414], [0.161, 2.024, 17.446], [8.579, 1.904, 24.786], [8.608, 2.538, 19.272], [1.58, 0.534, 23.308], [2.982, 3.793, 20.253], [5.079, 7.156, 24.794], [3.331, 3.196, 24.411], [7.121, 5.496, 16.592], [5.082, 0.533, 23.308], [1.609, 5.968, 21.257], [1.499, 8.542, 20.777], [5.05, 8.485, 20.864], [3.329, 1.945, 22.825], [9.331, 9.278, 18.098], [5.171, 0.675, 21.147], [1.584, 4.344, 24.845], [3.33, -0.582, 23.023], [8.58, 5.789, 23.326], [1.58, 1.903, 24.779], [8.591, 7.849, 16.924], [6.85, 1.808, 20.498], [8.581, 9.6, 24.842], [10.331, 4.673, 23.033], [6.221, 7.405, 17.118], [10.329, 8.453, 24.421], [0.988, 3.674, 16.195], [6.359, 0.866, 18.891], [5.08, 1.902, 24.78], [10.323, 1.949, 22.827], [4.74, 4.782, 19.329], [5.081, 4.343, 24.844], [10.306, 7.114, 20.727], [10.321, 7.2, 22.84], [8.578, 7.157, 24.801], [0.154, 2.073, 14.858], [6.829, 1.947, 22.826], [10.227, 6.885, 13.694], [8.58, 0.536, 23.311], [6.728, 7.137, 20.569], [5.082, 5.785, 23.322], [6.832, 3.196, 24.414], [6.339, 5.967, 18.991], [3.1, 6.048, 19.205], [1.645, 0.981, 21.089], [5.112, 9.789, 19.253], [3.33, 8.452, 24.418], [6.832, 4.672, 23.031], [1.582, 9.599, 24.839], [10.216, 1.751, 20.634], [5.079, 9.598, 24.84], [1.578, 7.157, 24.793], [8.582, 4.345, 24.846], [1.738, -0.541, 19.375], [3.554, 1.982, 20.726], [6.83, 8.451, 24.42], [1.68, 4.103, 18.071], [1.58, 5.786, 23.322], [6.831, -0.582, 23.026], [3.328, 7.196, 22.837], [8.531, 6.173, 21.179], [1.11, 4.233, 13.996], [2.216, 7.725, 14.849], [9.237, 6.09, 15.83], [2.278, 7.093, 17.336], [2.239, 6.682, 12.106], [5.408, 3.184, 20.424], [8.526, 0.87, 21.245], [6.493, 0.578, 16.581], [0.333, 3.662, 20.329], [8.438, 0.516, 17.334], [7.049, 4.061, 15.67], [8.103, 4.476, 14.464], [6.216, 7.65, 15.101], [1.435, 7.488, 13.468], [7.379, 2.526, 16.549], [9.025, 2.325, 17.556], [3.445, 8.654, 10.603], [1.449, 4.73, 19.606], [6.992, 0.184, 15.142], [10.394, 0.288, 19.313], [3.328, 8.654, 18.957], [0.821, 8.905, 17.813], [4.96, 1.48, 16.326], [0.849, 5.719, 16.203], [0.56, 2.782, 13.428], [6.704, 8.457, 19.003]]}, "notes_on_the_results": {"known_limit": "Where our DFT code holds a lanthanide's 4f shell in the core, it uses pslibrary's PAW files with an added f projector. That projector was set by agreement with VASP, so a repeat in VASP isn't wholly independent. "}, "run_times": ["melt and quench of 2 cells with the learned potential PET-MAD, 64 runs (170 atoms): 2,067 to 5,485 s each on 4 vCPUs (AMD EPYC, Intel Xeon).", "r²SCAN relaxation in our DFT code, 127 runs (170 atoms): 118 to 1,572 s each on 16 vCPUs (AMD EPYC, Intel Xeon).", "HSE06 single point in our DFT code, 4 runs (170 atoms): 917 to 1,765 s each on 16 vCPUs (AMD EPYC, Intel Xeon)."]}